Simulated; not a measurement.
{"formula": "Ta2O5", "space_group": "C2/c", "property": "point defect", "of": {"defect": "Rh on Ta's site"}, "method": {"name": "HSE06 supercell at one k-point, with the atoms relaxed from where r²SCAN left them after a search in PBEsol, and corrected for its size", "program": "VASP 6.6.1, with our DFT code for the band gap and the permittivities, and pydefect 0.10.1 for the correction", "known_error": "Twelve levels of V to Ni in five semiconductors, none an oxide or halide, lay 0.2 eV too near the valence band on average and up to 0.75; those tests had no relaxation in the hybrid and no 4d or 5d guest. This method failed a later check on impurities of many sorts, though it would have passed without the cases in Ge. It missed 11 of 52 measured levels, and we allowed at most a fifth. With each missed one put at a band edge, it was off by 17% of the gap on average, and a guess of mid-gap by 24%. That leaves out 54 more, which it hadn't settled or hadn't been run for. Of the 33 in hosts other than Ge it missed 2, and was off by 9%, against that guess's 24%."}, "notes": ["Charges from +4 to −4 were calculated, in a supercell of 70 atoms whose images lie 9.7 Å apart. There, at one mean-value k-point, away from Γ, VASP relaxed 97 defect structures with PBEsol, and then, with r²SCAN, the best at each charge that the defect held. A relaxation stops, often at its first step in the second functional, once it is predicted to gain under 4 meV more in the first or 8 meV in the second, and that gain is counted. One that runs out of steps may have up to 50 meV left. The size correction (after Kumagai and Oba) uses a static permittivity of 20 to 47 by axis.", "Each charge's spin was chosen at a k-point that splits degenerate levels, and in PBEsol unless another came close there, so a higher one may be the true one. Only the nearest neighbours are listed, so longer bonds may be left out.", "In such a compound of Ta, HSE06's gap may be too wide as well as too narrow, and the levels' depths err with it.", "The remaining notes are on the crystal's structure and ground state.", "In a wide-gap oxide of Ti, V, Nb, Ta, Mo or W, the gap in r²SCAN is typically 0 to 15% below the measured edge of absorption, by our tests."], "caution": "Some of these results are doubtful; see the notes after them.", "values": {"host_band_gap_eV": 4.7, "stable_charges": null, "transition_levels": [{"charges": "+3/+2", "above_valence_band_eV": null, "below_conduction_band_eV": null}, {"charges": "+2/+1", "above_valence_band_eV": null, "below_conduction_band_eV": null}, {"charges": "+1/0", "above_valence_band_eV": null, "below_conduction_band_eV": null}, {"charges": "0/-1", "above_valence_band_eV": null, "below_conduction_band_eV": null}, {"charges": "-1/-2", "above_valence_band_eV": null, "below_conduction_band_eV": null}, {"charges": "-2/-3", "above_valence_band_eV": null, "below_conduction_band_eV": null}]}, "structure": {"cell": {"a": 12.82, "b": 4.867, "c": 5.534, "beta": 103.83}, "sites": [["Ta", "8f", 0.1403, 0.2463, 0.2653], ["O", "4e", 0, 0.1032, 0.25], ["O", "8f", 0.1103, 0.4452, 0.975], ["O", "8f", 0.2049, 0.0707, 0.6276]], "relaxed_in": "r²SCAN", "starting_structure": "a calculated one from the Open Quantum Materials Database"}, "ground_state": {"method": "r²SCAN", "program": "our DFT code", "energy_above_hull_meV_per_atom": 0, "magnetic_order": "none"}, "notes_on_the_results": {"notes": ["VASP then relaxed the perfect cell and nine of the defect's structures in HSE06, on the same lattice. The perfect cell's atoms moved by up to 0.04 Å, which gained 0.08 eV, and the defect's structures were given the same moves beforehand. The valence-band top is the perfect cell's highest level, moved by r²SCAN's step from its k-point to the true top. The gap of 4.70 eV is HSE06's by our DFT code on r²SCAN's structure, plus the 0.01 eV by which relaxing widened it at the cell's k-point. These values leave out spin–orbit coupling, which narrows the ground state's gap by 0.04 eV.", "With r²SCAN, VASP also ran the states that are stable or nearly so in a larger supercell, of 168 atoms whose images lie 12.8 Å apart, but at a charge of +4, a filled level lies too near an empty one there to be sure that it holds its electrons. So they all keep the first cell's energies, of which that state's is less sure than usual.", "As the Fermi level rises through the gap, the defect's charge seems to go from +3 to +2, then +1, then 0, then −1, then −2, then −3. (+3/+2) isn't settled, and came out 0.40 eV above the valence-band top and 4.30 eV below the conduction-band bottom. (+2/+1) isn't settled, and came out 0.58 eV above the valence-band top and 4.12 eV below the conduction-band bottom. (+1/0) isn't settled, and came out 0.96 eV above the valence-band top and 3.74 eV below the conduction-band bottom. (0/−1) isn't settled, and came out 1.62 eV above the valence-band top and 3.08 eV below the conduction-band bottom. (−1/−2) isn't settled, and came out 1.89 eV above the valence-band top and 2.81 eV below the conduction-band bottom. (−2/−3) isn't settled, and came out 4.37 eV above the valence-band top and 0.33 eV below the conduction-band bottom.", "Counting from the valence-band top, the study from r²SCAN's energies, in HSE06's gap of 4.69 eV on r²SCAN's structure, has (+4/+3) at 0.19 eV; (+3/+2) at 0.49 eV; (+2/+1) at 0.70 eV; (+1/0) at 1.32 eV; (0/−1) at 1.86 eV; (−1/−2) at 2.16 eV; (−2/−3) at 4.33 eV.", "At a charge of −2, it has 6 O at 1.95 to 2.09 Å, where Ta had 6 O at 1.83 to 2.15 Å. At a charge of −3, with one unpaired electron and 76% of the atoms' spin on one Rh, it has 6 O at 1.96 to 2.21 Å, where Ta had 6 O at 1.83 to 2.15 Å. At a charge of −1, with one unpaired electron and 60% of the atoms' spin on one Rh, it has 6 O at 1.87 to 2.05 Å, where Ta had 6 O at 1.83 to 2.15 Å. At a charge of 0, with two unpaired electrons and 89% of the atoms' spin on one Rh and one O, it has 6 O at 1.75 to 2.05 Å, where Ta had 6 O at 1.83 to 2.15 Å. At a charge of +1, with three unpaired electrons and 86% of the atoms' spin on one Rh and two O, it has 6 O at 1.76 to 2.03 Å, where Ta had 6 O at 1.83 to 2.15 Å.", "The defect's own relaxation in HSE06 gained 0.15 eV at +4, 0.35 eV at +3, 0.24 eV at +2, 0.11 eV at +1, 0.05 eV at 0, 0.01 eV at −1, 0.01 eV at −2, 0.10 eV at −3 and 0.02 eV at −4.", "The following capture's numbers are only for information, and aren't settled, since its level isn't. At a charge of −1 the defect can capture an electron from the conduction-band bottom, which frees 2.81 eV. The atoms then move, by 1.5 amu^½ Å in mass-weighted distance, and give 0.85 eV to phonons, so the emission peaks at 1.96 eV. Of that relaxation, 0.35 eV is the correction for the cell's size, mostly for the ions' polarisation beyond it. The motion and its forces are only those within the cell. By the forces that set off that motion, the phonons' mean energy is 89 meV, and so the Huang–Rhys factor is 9.5. That makes the band 0.65 eV wide at half its height in the cold, and 0.67 eV at 300 K. The two states' parabolas cross 1.1 eV up, which is the classical barrier to capture without light. Any error in HSE06's gap passes into these energies.", "Where Rh has a partly filled d or f shell, its levels are less sure, since its starting structures and spins come from semilocal functionals, and a hybrid too can misplace such a shell. At a charge of +3 the host's own atoms have taken moments in the hybrid, which the runs without spin lack. That can make it far too stable, so these levels and energies can't be trusted.", "This defect has settled charges or levels only in r²SCAN, so no other functional confirms them.", "Across a series of dopants on Ta's site in this crystal, r²SCAN, HSE06 and DD-RSH-CAM mostly agree on the trend of the levels that all three give as values. Among 12 dopants, 37 pairs of those levels have the same charges and lie at least 5% of the gap apart in some functional, and all three put 31 of these pairs in the same order. That leaves out any level that one of them doesn't settle, on which they may agree less. On whether a dopant can turn positive, negative, both or neither anywhere in the gap, they agree for 11 of the 12 whose stable charges all three give."]}, "run_times": {"this_property": ["Our DFT code, r²SCAN single point (14 atoms, 60 k-points): 4 s on 4 vCPUs (AMD EPYC).", "Our DFT code, HSE06 single point with band energies (14 atoms, 36 k-points, bands at 7 k-points): 61 s on 16 vCPUs (AMD EPYC).", "Our DFT code, r²SCAN single point with band energies (14 atoms, 120 k-points, bands at 4 k-points): 8 s on 4 vCPUs (AMD EPYC).", "Our DFT code, r²SCAN DFPT Γ-point phonons, permittivity and Born charges with their ground state (14 atoms, 60 k-points, further k-points of its own for the field's response): 23 s on 16 vCPUs (AMD EPYC).", "pydefect, finite-size charge corrections, 100 runs: 1 to 4 s each on 4 vCPUs, summing to 3.7 min.", "Its runs, timed or not, include those on the perfect crystal, and the semilocal search for the defect's structures."]}}